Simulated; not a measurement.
{"fragment": "Ir", "formula": "Ir", "covered_by": "F*, 6 in the cell, or 5.5 a nm²", "face": "Ir(211)", "about": "Part of a network of reactions for the thermal atomic layer deposition of Ir on itself. The slab was cut from the crystal at rev-vdW-DF2's lattice (a = 3.859 Å), and is 8.5 Å thick, with its lowest 50% of atoms held. It has (111) terraces three atoms wide, between (100) steps. In rev-vdW-DF2's tests of this slab with Cl, CO and an adatom, a finer k-mesh than the energies' moved an energy of adsorption by up to 0.008 eV (0.4%), a wider cell (where the site was the same) by 0.009 eV (0.5%), and more held layers by 0.02 eV (1.2%), where the percentages are of those energies' mean size.", "method": "Plane-wave PAW DFT in our DFT code. rev-vdW-DF2 made the structures and vibrations, from starts that learned potentials proposed, and r²SCAN+rVV10, optB88-vdW and RPBE are single points on those structures. optB88-vdW is close kin to rev-vdW-DF2, so their agreement shows little. RPBE has no dispersion, so it binds large fragments too weakly, to the slab and to each other. A star marks what is adsorbed. Energies are electronic, with no zero-point energy unless they say so. PET-MAD ran with D3 dispersion. The slab is Ir72, with its lowest 36 atoms held, in a cell of 1.09 nm² by 22.5 Å, with a dipole correction. Its k-mesh is 2×2 shifted for structures and 3×3 shifted for energies, which are extrapolated from a Gaussian smearing of 0.2 eV. Each energy had a search for lower electronic states. rev-vdW-DF2's also tested for a magnet, and the other methods have spin only where it found one. In a bond or a structure the slab's atoms are marked (s) and the layer's (l), and z is from the slab's highest atom under the layer alone. Atoms count as bonded within 1.22 times the sum of their covalent radii plus 0.1 Å, and hollows of different stacking aren't told apart. Wavenumbers are with the slab held still, so by the reduced mass the stretch of a bond to one of its atoms is too low, by up to about half where that atom is much the lighter. The layer is held still too, so the stretch of a heavy atom's bond to one of its light atoms can be several times too low. The layer's copies are spectators, and whatever the equation names is added to them. Every structure has that same count, which stay whole on the slab but are arranged anew, and its energy is taken against the layer alone, as its own search arranged it, which needn't be the lowest way. What is added can squeeze the spectators into the rest of a small cell, which can cost more than on a wide face at this coverage. Only a metal atom that is added, bare or in a complex, may bond to spectators, and not if one of its ligands is their like. Any other bond to one counts as another species, and so as another step. Whether such a layer would form, or last at a process's temperature, isn't tested here.", "the_layer_alone_in_rev-vdW-DF2": {"copies_by_their_bonds": {"F to 1 Ir": 6}}, "known_errors": ["Against 9 binding energies of H, O and small molecules on Ru, Rh and Ir, derived from measurements, the mean absolute error was 0.33 eV (29% of the mean size) in rev-vdW-DF2, 0.49 (43%) in r²SCAN+rVV10, 0.33 (29%) in optB88-vdW and 0.29 (25%) in RPBE. In rev-vdW-DF2, all of them were too strong. RPBE's error is mostly that of NH₃ and two alkanes, which it binds too weakly or not at all. In rev-vdW-DF2, 7 differences between them of over 0.2 eV (0.61 on average) were 25% off, and 100% had the right sign. So rev-vdW-DF2 missed our pass mark (0.2 eV and 25%, with differences under 50% off and 85% right in sign). Trends between faces are barely tested. No measured case had a halogen, a precursor or a large ligand, or was on Mo or a compound.", "That check is of clean faces. Among spectators only two values were checked, water's binding among O on Ru and CO's barrier to burning among O on Rh (with 0.44 of a layer, against the measured 0.5), and the mean absolute error was 0.18 eV (20% of the mean size) in rev-vdW-DF2, 0.33 (37%) in r²SCAN+rVV10, 0.18 (21%) in optB88-vdW and 0.27 (30%) in RPBE. These are too few for a pass.", "A lower arrangement may exist. A fragment that is no step's reactant has seldom had such a start.", "Of 161 random states and tops on covered faces, a search twice as long from another seed found one lower by over 0.1 eV for 29 (18%), by 1.12 eV at most, and only a higher one for 25. It found one for 1 of the 2 that had none.", "In 14 random cases with no spin in the narrower cells, VASP's r²SCAN+rVV10 gave the saddles' heights over their two ends within 0.008 eV of this program's on average (1.0% of their mean size), and 0.04 eV at worst."], "search": "The learned potential PET-MAD relaxed 62 starts, and then 32 changes to the lowest. Some were set aside, as a spectator rose out of contact with the slab (20 starts). Another learned potential relaxed the lowest again. DFT relaxed 3 of the proposed structures.", "reaction": "Ir(solid) → Ir*", "its_energy_eV": {"covered": {"rev-vdW-DF2": 0.95, "r²SCAN+rVV10": 0.84, "optB88-vdW": 0.91, "RPBE": 1.04, "range": "0.20 eV, 21% of their mean size (0.11 eV without RPBE)", "signs": "agree"}, "clean": {"rev-vdW-DF2": 0.52, "r²SCAN+rVV10": 0.51, "optB88-vdW": 0.49, "RPBE": 0.47}}, "rise_from_the_clean_face_eV": {"rev-vdW-DF2": 0.43, "r²SCAN+rVV10": 0.33, "optB88-vdW": 0.42, "RPBE": 0.57, "range": "0.24 eV, 55% of their mean size (0.10 eV without RPBE)", "signs": "agree"}, "in_rev-vdW-DF2": {"bonded": "Ir to 5 Ir; Ir to a spectator's F (×2)", "bonded_on_the_clean_face": "Ir to 5 Ir", "bonds_to_the_slab_Å": {"Ir1–Ir(s)": [2.54, 2.54, 2.65, 2.65, 2.67]}, "bader_charge_e": 0.41, "work_function_eV": {"the_layer_alone": 7.31, "with_it": 7.04}, "wavenumbers_cm-1": "113 119 165", "to_the_nearest_spectators_Å": ["Ir1–F(l) 2.21", "Ir1–F(l) 2.21", "Ir1–F(l) 4.58"], "structure_Å": "Ir1 0.00 0.00 0.68; Ir(s) -1.00 1.02 -1.42; Ir(s) 1.20 -0.77 -1.42; Ir(s) 1.44 1.77 -0.71; Ir(s) -2.43 -0.81 -0.01; Ir(s) -0.30 -2.54 -0.01; F(l) -1.85 -0.17 1.88; F(l) 0.21 -1.85 1.88; F(l) -4.27 1.19 1.85"}, "doubts": ["Some of these results are doubtful; see the notes after them."], "notes_on_the_results": {"doubts": ["In rev-vdW-DF2 2 of 3 starts of Ir* didn't stay as they were. The lowest of those bonded to a spectator, or changed or pushed off one, 0.63 eV below the given state, which may be short-lived."]}, "run_times": ["a search for a fragment's layers with the learned potential PET-MAD (98 atoms): 3,313 s on 16 vCPUs (AMD EPYC).", "anneals by molecular dynamics, and relaxations with a learned potential, and not DFT (78 atoms): 125 s on one shared H100.", "relaxations with a learned potential, and not DFT, 2 runs (78 to 79 atoms): 1 s each on one shared H100.", "rev-vdW-DF2 relaxation of a slab in our DFT code, 7 runs (78 to 79 atoms): 56 to 409 s each on 16 vCPUs (AMD EPYC, Intel Xeon).", "rev-vdW-DF2 single point on a slab in our DFT code, with a search for lower electronic states, 4 runs (78 to 79 atoms): 35 to 403 s each on 16 vCPUs (AMD EPYC, Intel Xeon).", "a search for a fragment's poses with the learned potential PET-MAD (73 atoms): 60 s on 16 vCPUs (AMD EPYC).", "a search for a fragment's poses among spectators with the learned potential PET-MAD (79 atoms): 409 s on 16 vCPUs (Intel Xeon).", "r²SCAN+rVV10 single point on a slab in our DFT code, with a search for lower electronic states, 2 runs (78 to 79 atoms): 322 to 390 s each on 16 vCPUs (Intel Xeon).", "optB88-vdW single point on a slab in our DFT code, with a search for lower electronic states, 2 runs (78 to 79 atoms): 43 to 80 s each on 16 vCPUs (AMD EPYC, Intel Xeon).", "RPBE single point on a slab in our DFT code, with a search for lower electronic states, 2 runs (78 to 79 atoms): 50 to 147 s each on 16 vCPUs (Intel Xeon).", "rev-vdW-DF2 force constants of an adsorbate by finite differences in our DFT code (79 atoms): 339 s on 16 vCPUs (Intel Xeon)."]}